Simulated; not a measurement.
{"formula": "AlTaS4", "space_group": "P2/m", "property": "lattice thermal conductivity", "of": {"temperature_K": 300}, "method": {"name": "harmonic phonons by finite displacements in r²SCAN+rVV10", "program": "Our DFT code for the forces and phonopy 4.13 for the interpolation, with our own scripts for the force constants and sums", "known_error": "In our tests of r²SCAN, 11 of 136 crystals with a measured structure had an imaginary mode, and in 7 crystals whose lowest mode was at 20i to 73i cm⁻¹, VASP's lay within 9 cm⁻¹ of it."}, "notes": ["The values leave out spin–orbit coupling."], "caution": "Some of these results are doubtful; see the notes after them.", "values": {"conductivity_W_per_m_K": null}, "structure": {"cell": {"a": 6.035, "b": 3.431, "c": 6.254, "beta": 109.13}, "sites": [["Al", "1a", 0, 0, 0], ["Ta", "1e", 0.5, 0.5, 0], ["S", "2m", 0.2567, 0, 0.7553], ["S", "2n", 0.237, 0.5, 0.2262]], "relaxed_in": "r²SCAN+rVV10", "starting_structure": "a calculated one from the Alexandria database"}, "ground_state": {"method": "r²SCAN+rVV10", "program": "our DFT code", "energy_above_hull_meV_per_atom": 47, "magnetic_order": "none"}, "notes_on_the_results": {"notes": ["No conductivity was calculated, since the Boltzmann equation needs every phonon to be real.", "With so small a gap the electrons are smeared by 0.15 eV, as a metal's are, which can put some of them across it.", "There are imaginary modes at 8 of the 8 wavevectors that were calculated. The lowest calculated mode is 153i cm⁻¹ at Γ. It has 53% of its kinetic energy on S and 43% on Ta, and moves the atoms mostly along b. S moves furthest. So the crystal would distort at 0 K, unless zero-point motion prevents it. Heat can make such a structure stable, which harmonic phonons can't show.", "The remaining notes are on the crystal's structure and ground state.", "In r²SCAN+rVV10, a gap as narrow as this crystal's is often half the real one, or less."]}, "run_times": {"this_property": ["Our DFT code, r²SCAN+rVV10 single point, 59 runs: from 8 s (6 atoms, 768 k-points) to 31 s (12 atoms, 384 k-points) on 16 vCPUs (AMD EPYC), summing to 19 min.", "phonopy, phonon spectrum and thermal properties from given force constants (6 atoms): 2 s on 4 vCPUs (AMD EPYC).", "phonopy, phonon density of states from given force constants (6 atoms): 2 s on 4 vCPUs (AMD EPYC).", "Together these used 5.1 vCPU-hours."]}}